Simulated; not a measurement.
{"formula": "C10H18CdO9", "space_group": "C2/c", "property": "band gap", "method": {"name": "HSE06, without phonons or spin–orbit coupling, but for the values that name the coupling", "program": "dft", "known_error": "In our tests on crystals other than halides to which it gave 4 to 6 eV, HSE06 missed 14 measured band gaps by 0.4 eV on average, nearly always too narrow, and 28 edges of absorption by as much, either way."}, "notes": ["Coordinates of k are in the reciprocal axes of the conventional cell."], "structure": {"cell": {"a": 7.432, "b": 8.091, "c": 22.542, "beta": 97.66}, "sites": [["Cd", "4e", 0, 0.2146, 0.25], ["H", "8f", 0.08, 0.4316, 0.7301], ["H", "8f", 0.0838, 0.2858, 0.0318], ["H", "8f", 0.1484, 0.2389, 0.5545], ["H", "8f", 0.1322, 0.3489, 0.9045], ["H", "8f", 0.1531, 0.4417, 0.3834], ["H", "8f", 0.1658, 0.1893, 0.6867], ["H", "8f", 0.1603, 0.0022, 0.417], ["H", "8f", 0.2124, 0.4113, 0.122], ["H", "8f", 0.2238, 0.3576, 0.6545], ["C", "8f", 0.0479, 0.1601, 0.0181], ["C", "8f", 0.0837, 0.1333, 0.5309], ["C", "8f", 0.1337, 0.0267, 0.0496], ["C", "8f", 0.1728, 0.1089, 0.1557], ["C", "8f", 0.2285, 0.4449, 0.8958], ["O", "4e", 0, 0.4968, 0.25], ["O", "8f", 0.0962, 0.002, 0.1846], ["O", "8f", 0.1613, 0.2611, 0.1672], ["O", "8f", 0.2227, 0.4891, 0.597], ["O", "8f", 0.2189, 0.3021, 0.6935]], "relaxed_in": "r²SCAN+rVV10", "starting_structure": "a measured one from the Crystallography Open Database"}, "values": {"band_gap_eV": 5.12, "gap_type": "indirect", "valence_top_at": "zone-boundary point k = (0.5, 0.5, 0)", "conduction_bottom_at": "zone-boundary point k = (0, 1, 0)", "least_direct_gap_eV": 5.16, "least_direct_gap_at": "zone-boundary point k = (0, 1, 0)", "band_gap_with_spin_orbit_eV": 5.12}, "ground_state": {"method": "r²SCAN+rVV10", "program": "dft", "energy_above_hull_meV_per_atom": 82, "band_gap_eV": 4.27, "magnetic_order": "none"}, "notes_on_the_results": {"notes": ["Spin–orbit coupling doesn't change the gap in r²SCAN on this structure, and so is taken not to change HSE06's.", "The remaining notes are on the crystal's structure and ground state.", "Its volume ends 6% smaller than in the measured structure from which it began. The calculation leaves out thermal and zero-point expansion."]}, "run_times": {"this_property": ["HSE06 single point with band energies (76 atoms, 15 k-points, bands at 5 k-points): 28 s on 32 vCPUs (AMD EPYC).", "r²SCAN single point, 2 runs (76 atoms): 7 s (15 k-points) and 22 s (75 k-points) on 16 vCPUs (AMD EPYC).", "r²SCAN single point with band energies, 2 runs (76 atoms, 15 k-points): 22 s (bands at 28 k-points) and 25 s (bands at 50 k-points) on 16 vCPUs (AMD EPYC).", "r²SCAN+SOC single point with band energies (76 atoms, 15 k-points, with a search for the band edges over many further k-points): 28 s on 16 vCPUs (AMD EPYC).", "Together these used 43 vCPU-minutes.", "Of these, the runs added for a study of the band edges with spin–orbit coupling (methods run: r²SCAN, r²SCAN+SOC) used 28 vCPU-minutes.", "A calculation may also rest on runs that weren't added for it."]}}